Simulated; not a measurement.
{"film": "Cu", "face": "Cu(111)", "precursor": "Cu(P(CH3)3)Cp", "co_reactants": ["(CH3)2NNH2"], "abbreviations": {"CpH": "cyclopentadiene, C5H6", "Cp": "cyclopentadienyl, C5H5"}, "about": "A calculated cycle of thermal atomic layer deposition (ALD), in growth on one face of the film itself, so it says nothing of nucleation on another material. Its values are calculated, and use a measurement only where they say so. The precursor and the process may never have been tried, and volatility wasn't calculated. * marks an adsorbed species, (g) a gas and (s) a solid. Formulas show which atoms are joined, and no multiple bonds.", "caveat": "In rev-vdW-DF2's tests of this slab with Cl, CO and an adatom, a finer k-mesh than the energies' moved an energy of adsorption by up to 0.02 eV (1.4%), a wider cell (where the site was the same) by 0.03 eV (2.2%), and more held layers by 0.04 eV (3.0%), where the percentages are of those energies' mean size.", "series": ["Thermal ALD on Cu(111) with (CH3)2NNH2, in which the metal's precursor changes", "Thermal ALD on Cu(111) from Cu(P(CH3)3)Cp, in which the co-reactant changes", "Thermal ALD from Cu(P(CH3)3)Cp and (CH3)2NNH2, in which the film or its face changes"], "conditions": "Cu(P(CH3)3)Cp at 10 Pa for 2 s, then (CH3)2NNH2 at 100 Pa for 10 s, each followed by 5 s in vacuum.", "method": {"slab": "The slab was cut from the crystal at rev-vdW-DF2's lattice (a = 3.608 Å), and is 6.2 Å thick, with its lowest 50% of atoms held.", "dft": "Plane-wave PAW DFT in our DFT code. Each adsorbed fragment and each step was calculated alone on a slab about 11 to 14 Å wide. Learned potentials proposed poses and paths, and rev-vdW-DF2 gave the structures and the adsorbates' harmonic vibrations. r²SCAN+rVV10, optB88-vdW and RPBE are single points on those. optB88-vdW is close kin to rev-vdW-DF2, so their agreement shows little. RPBE has no dispersion, and can leave a molecule unbound on those structures, which acts as a false barrier to its landing, so its kinetics means little for bulky precursors.", "network": "The steps were listed by rule: the loss of each ligand, the scissions of small fragments, chosen transfers of H and of ligands, and the ways to volatile products. A step outside that list may be faster. A metal complex or silane that any of our cycles doses is taken only in the pose in which it lands, even where a step makes it on the face. Some have a form that is lower by 0.2 to about 2 eV, so such a step can be far too slow. A larger ligand breaks down only by the one or two routes that a rough search with the learned potential PET-MAD found easiest, and takes H in one order. That choice matters: for one Ru precursor, adding other cycles' carbon fragments cut the growth 7 to 600 times, and the precursor's own deposition thousands of times.", "rates": "Harmonic transition-state theory, on the adsorbates' own modes less a saddle's lowest, with those under 50 cm⁻¹ raised to that, and ideal gases with their full entropy. There's no tunnelling, and equivalent paths count once. Diffusion and a molecule's landing in its adsorbed state are assumed to have no barrier. An atom joins or leaves a solid, with no barrier, as a bare adatom. On a flat face a lone one usually lies well above the solid, so the last ligand may leave more easily at a real step or island. A metal atom can also do so with one of the face's O, as at a kink, and in a further run with one halogen. Either can give etching, which may or may not be real. Where DFT's layers of a compound film's own elements, or of Al or Zn, gather into islands, atoms also pass straight between those and the solids, which can speed etching as well as growth, though a step's values are a lone adatom's. Other atoms first have to leave theirs.", "simulation": "Our own mean-field rate equations, with 15 sites a nm² and nothing fitted to measurements, ran from the clean face for up to 100 cycles. Residues can go on building up for thousands, so even a growth that isn't marked as still changing may later fall, or stop. By-products never return, one with a metal, Si or B but no C or H leaves no faster than its vapour pressure in that functional allows (where it isn't also a reactant, and the calculated solids and 100 Pa of O2 can make it up; RPBE's is often many powers of ten above the others', and can give false etching), and the face keeps its structure. In a cycle, residues stay on top and block the face, and a solid that their chemical potentials favour is only noted. The precursor was also run by itself, on the steps that all its cycles on this face share, and once more with its metal's carbides, nitrides, oxides and phosphides free to grow and one atomic layer of the film within reach. Any carbon of its own can also become graphite, with no barrier, in a third such run, and in no other. In those three its own O, and its N except on a nitride, are crowded as its other fragments are. No other solid has a surface of its own, so the model can miss the growth of an oxide that ends a real window. The cycles ended sooner only where they repeated exactly, or were very slow to integrate. Any others are marked as still changing if their deposit varied by over 5% plus 0.005 atoms a nm² in the last 30, unless they swing. A swing's mean can depend on the time steps. Bare foreign adatoms that are under 1e-20 a site name no solid, unless the face also holds islands of them, or bare carbon chains.", "crowding": "A fragment's binding weakens as in DFT's layers of it, or of one with the same two or more atoms other than H, and steeply beyond the densest, which a small cell can make too sharp for a large ligand. Any other, and NH3, is raised by the layer's spreading pressure times its van der Waals footprint, and if it's volatile by at most its binding. Any attraction in DFT's layers is left out, unless single atoms gather into islands. A gas with a calculated vapour pressure counts as volatile above 1e-4 Pa, a sharp switch that can itself start or stop the growth. Only this cycle's own layers lend their curves, so another cycle on this face may crowd the same fragment differently. A molecule that may lie on top of the layer takes almost no room, so one that evaporates slowly can pile up past a layer. A metal complex's saddle is raised as its reactants are, and any other by the mean of its two sides. There are no hydrogen bonds between unlike species, so NH3 and H2O are hindered too much. In 5678 of our rev-vdW-DF2 calculations of a fragment or a saddle in a layer of another, made after this rule was chosen, the mean rise was 0.52 eV, and 0.80 eV by this rule, whose mean error was 0.50 eV (77% of the rises' mean size). 40% of those layers were of O, CO, Cl or F, and 75% on pure metals. A full layer can jam, since a step's products need their whole size in it, which can give a false lack of growth. Growth can be very sensitive to those sizes: making one residue 7% smaller cut one cycle's a hundredfold, and giving fragments that differ only in H their own sizes, in place of one, moved some onsets by over 200 K, in several functionals alike. The model also assumes that H crowds only H, that bare metal atoms crowd only each other, that a co-reactant's own O, N, halogen, Si, B, Al or Zn species crowd only each other (but for O beside a halide or oxide precursor), and that all the rest crowd each other. In DFT's layers those groups do crowd each other. The assumption stands in for a real layer's defects and for reactions on top of it, so the groups' amounts can add up to more than a real face holds. One further run has a single group. Where a layer was calculated in two cells, and its lone fragment binds more strongly in the wider one than in the narrower, that gain is left out, as is any smaller repulsion."}, "checks_against_measurements": ["This model missed our pass mark against published processes (70% of each outcome right, and temperatures within 50 K, better than guessing their median and 75% in order). So did an earlier version, whose cases guided its changes. It ran at its own doses, on flat faces, and is fitted to no case, but wasn't built blind to any. Growth counted, self-limited or not, at any temperature that the paper tried, unless one foreign solid stayed favoured. The figures are rev-vdW-DF2's. Its new cases are too few for a pass. Of 6 processes that grew the metal, it grew it in 3, but all of those are just old cases with one more dose. In 6 that grew an oxide or a nitride, it grew no metal, but nothing else either. For 7 precursors, its temperatures of decomposition were a mean 219 K from the published ones (42% of the absolute temperature; +162 K with its sign), or 120 K (23%; +40 K) if their carbon can become graphite, against 85 K for guessing their median. Many of the published ones are only upper bounds, and one is disputed. On the old cases, which are no test of the changes, it grew the metal in 19 of the 24 that did (RPBE in 4, and rev-vdW-DF2 in 2 if every adsorbate crowds every other), and wrongly in 3 of the 11 that didn't. It was off by 78 K (16%; +58 K) in 18 lowest reported temperatures of growth, against 47 K for guessing, and by 267 K (50%; +255 K) in 8 of decomposition, or 126 K (24%; +37 K) with graphite, against 86 K. Temperatures outside 50 to 650 °C count as those ends, and without graphite 9 of the 15 precursors didn't decompose below 650 °C. Most of the processes that grew the metal burn the ligands of Ru, Rh or Ir, and none confirms the model's growth from a chloride, or of a silicide or an aluminide.", "The model also missed our pass mark on published processes for Co, Cu, Ni, Pt, W and four nitrides, with no silicide or aluminide among them. They were listed beforehand, but the model was then changed after runs on closely related cycles, and a few weren't calculated. In rev-vdW-DF2 it grew the metal in 13 of 15 that did (7 if every adsorbate crowds every other, and 4 in RPBE), though two of those were only a Cu precursor's own decomposition. The count stayed at 13 until more of nitrogen's steps were added, which made it 14, but that came after these results had been seen, so the gain is no test. It grew the metal in just 2 of 12 more that had been set aside as poorer tests. It grew a conducting nitride in 2 of 10 that did, and only from 450 °C. Of 28 that gave an oxide, another nitride or nothing, it wrongly grew the conductor in 11 (4 with that crowding), and nothing in 14. With O₂ or O₃ as the only co-reactant, all 12 processes of Co, Cu, Ni and W really gave oxides, but it gave the metal in 7. It was off by a mean 122 K (23% of the absolute temperature; +89 K with its sign) in 11 lowest reported temperatures of growth, most of all on the nitrides, against 79 K for guessing their median. In 11 temperatures of decomposition, many only bounds and none on Cu or Ni, it was off by 264 K (51%; +264 K), or 135 K (26%; +84 K) with graphite, against 66 K. Those figures count as 650 °C the 2 that didn't grow below that, and the 7 that didn't decompose (1 with graphite).", "Against the tabulated enthalpies of 26 whole reactions of 12 precursors (halides, carbonyls and RuO₄), for each molecule of precursor, the mean absolute error was 1.57 eV (47% of the mean size) in rev-vdW-DF2, 1.59 (47%) in r²SCAN+rVV10, 1.94 (57%) in optB88-vdW and 1.76 (52%) in RPBE. Every one was too far uphill in every method, so the methods' spread doesn't show this error. VASP repeated three of them in all but RPBE, and was a further 0.05 to 0.36 eV uphill (2% to 13% of the error). In rev-vdW-DF2, 93 differences between them of over 0.3 eV (5.1 on average) were 15% off, and 95% had the right sign. So rev-vdW-DF2 missed our pass mark (0.5 eV and 15%). For 3 that burn two precursors' ligands, the mean absolute error was 5.53 eV (8.9% of the mean size) in rev-vdW-DF2, 4.46 (7.1%) in r²SCAN+rVV10, 5.67 (9.1%) in optB88-vdW and 4.88 (7.8%) in RPBE. So rev-vdW-DF2 missed our pass mark (the same).", "Against 15 barriers of small molecules on Ru, Rh, Ir and NiAl, derived from measurements (three are those of functionals that match molecular beams, one of them RPBE), the mean absolute error was 0.41 eV (46% of the mean size) in rev-vdW-DF2, 0.50 (55%) in r²SCAN+rVV10, 0.35 (39%) in optB88-vdW and 0.16 (18%) in RPBE. On average rev-vdW-DF2 put the 7 from the gas 0.56 eV (77%) too low, the 5 splittings on the surface 0.29 eV (31%) too low and the 3 recombinations 0.28 eV (22%) too high. In rev-vdW-DF2, 29 differences between them of over 0.2 eV (0.87 on average) were 58% off, and 86% had the right sign. So rev-vdW-DF2 missed our pass mark (0.2 eV and 25%, with differences under 50% off and 85% right in sign). RPBE met it. Trends between faces are barely tested. No measured case had a halogen, a precursor or a large ligand, or was on Mo or a silicide.", "Against 9 binding energies of H, O and small molecules on Ru, Rh and Ir, derived from measurements, the mean absolute error was 0.33 eV (29% of the mean size) in rev-vdW-DF2, 0.49 (43%) in r²SCAN+rVV10, 0.33 (29%) in optB88-vdW and 0.29 (25%) in RPBE. In rev-vdW-DF2, all of them were too strong. RPBE's error is mostly that of NH₃ and two alkanes, which it binds too weakly or not at all. In rev-vdW-DF2, 7 differences between them of over 0.2 eV (0.61 on average) were 25% off, and 100% had the right sign. So rev-vdW-DF2 missed our pass mark (0.2 eV and 25%, with differences under 50% off and 85% right in sign). Trends between faces are barely tested. No measured case had a halogen, a precursor or a large ligand, or was on Mo or a compound."], "this_network": {"fragments": 82, "steps": {"with a saddle": 121, "with no saddle on their lowest proposed path": 1, "with an estimated top": 3}, "layers": 15}, "how_steps_are_given": "Each functional's list is the reaction energy and the barrier (electronic, in eV), and log10 of the rate constant per second at 200, 300 and 400 °C. All are for the bare face, and count from reactants that lie apart, so crowding changes them. A rate is the constant times each reactant's coverage, and a landing's is for one site at its dose's pressure. The bonds and the prefactor are rev-vdW-DF2's, and the prefactor goes with the electronic barrier at 300 °C. The lists of fastest steps rank only scissions, chosen transfers and desorption, and not additions or most other reverse steps, which may be faster.", "cycle": {"simulation": "rev-vdW-DF2's at 375 °C", "outcome": "self-limited growth, with solid C favoured", "its last cycle's balance for each Cu atom, to two figures, without traces but with side reactions, which an endless supply of gas can make huge": "Cu(P(CH3)3)Cp(g) + 620 (CH3)2NNH2(g) → Cu(s) + CpH(g) + P(CH3)3(g) + 1.2 HN(CH3)2(g) + 610 CH3NCH2(g) + 1.3 CH2NH(g) + 1.8 NHNH(g) + 4.4 HCN(g) + 30 H2(g) + 6.9 N2(g) + 600 NH3(g)", "route": "One closed route along that cycle's net flows, for one unit of Cu. Others run beside it, so its net reaction needn't be the balance.", "net": {"reaction": "Cu(P(CH3)3)Cp(g) + 5/6 (CH3)2NNH2(g) → Cu(s) + CpH(g) + P(CH3)3(g) + 5/6 CH3NCH2(g) + 1/6 N2(g) + 1/2 NH3(g)", "agreement": "The functionals agree on the sign at 300 °C, where they differ by up to 0.40 eV, or 21% of its mean size.", "by_other_methods": {"about": "Enthalpy at 298 K, partly from measurement. The gases and the solid's free atoms are in each method, in Gaussians, with rev-vdW-DF2's vibrations. The atoms condense by their elements' measured enthalpies of sublimation (CRC Handbook, 2000), and a compound forms from its elements in rev-vdW-DF2. It has no spin–orbit coupling, whose lowering of a heavy atom would put deposition further downhill. No rate or simulation uses it. Against the tabulated enthalpies of 12 reductions of gaseous halides and oxides by H₂, the mean absolute error was 0.46 eV (20% of the mean size) in ωB97M-V, 0.55 (23%) in ωB97M(2) and 0.35 (15%) in CCSD(T). So ωB97M-V missed our pass mark (0.5 eV and 15%). On the 26 reactions by which the slabs' methods were checked, the mean absolute error was 0.72 eV (21% of the mean size) in ωB97M-V, 0.85 (25%) in ωB97M(2) and 0.32 (9.4%) in CCSD(T). On the 3 that burn ligands, the mean absolute error was 1.68 eV (2.7% of the mean size) in ωB97M-V, 1.68 (2.7%) in ωB97M(2) and 0.32 (2.1%) in CCSD(T) (on the 1 that gave a value). No scored case had Rh or Ir.", "enthalpy_at_25_°C_eV": {"CCSD(T)": 0.0, "ωB97M-V": -0.41, "ωB97M(2)": 0.09}}}, "doses": [{"dose": "Cu(P(CH3)3)Cp", "sum": "Cu(P(CH3)3)Cp(g) → Cu(s) + P(CH3)3(g) + (Cp)*", "steps": [{"step": "Cu(P(CH3)3)Cp(g) → Cu(P(CH3)3)(Cp)*", "rev-vdW-DF2": [-1.71, 0.0, 3.8, 3.7, 3.7], "r²SCAN+rVV10": [-2.17, 0.0, 3.8, 3.7, 3.7], "optB88-vdW": [-1.86, 0.0, 3.8, 3.7, 3.7], "RPBE": [0.12, 0.12, -2.1, -1.7, -1.4]}, {"step": "Cu(P(CH3)3)(Cp)* → Cu(P(CH3)3)* + (Cp)*", "note": "Its lowest proposed path had no saddle. Any further barrier is the height of a pose on that path over the lowest one.", "rev-vdW-DF2": [-0.26, 0.03, 11.6, 11.7, 11.7], "r²SCAN+rVV10": [-0.29, 0.0, 12.2, 12.2, 12.1], "optB88-vdW": [-0.21, 0.09, 11.0, 11.2, 11.3], "RPBE": [-0.36, 0.08, 11.2, 11.3, 11.4], "log10_prefactor": 12.0}, {"step": "Cu(P(CH3)3)* → Cu* + P(CH3)3*", "rev-vdW-DF2": [0.17, 0.7, 5.1, 6.4, 7.3], "r²SCAN+rVV10": [0.14, 0.63, 5.8, 6.9, 7.7], "optB88-vdW": [0.17, 0.71, 5.0, 6.3, 7.2], "RPBE": [0.54, 1.05, 1.4, 3.3, 4.6], "bonds_at_the_saddle": "Cu–P 2.43 Å", "log10_prefactor": 12.5}, {"step": "P(CH3)3* → P(CH3)3(g)", "rev-vdW-DF2": [1.46, 1.46, 1.7, 4.2, 6.0], "r²SCAN+rVV10": [1.77, 1.77, -1.5, 1.5, 3.7], "optB88-vdW": [1.51, 1.51, 1.2, 3.8, 5.6], "RPBE": [0.48, 0.48, 12.2, 12.8, 13.1], "log10_prefactor": 17.1}, {"step": "Cu* → Cu(s)"}]}, {"dose": "(CH3)2NNH2", "sum": "5/6 (CH3)2NNH2(g) + (Cp)* → CpH(g) + 5/6 CH3NCH2(g) + 1/6 N2(g) + 1/2 NH3(g)", "steps": [{"step": "(CH3)2NNH2(g) → (CH3)2NNH2*", "times": "5/6", "rev-vdW-DF2": [-0.9, 0.0, 5.0, 5.0, 4.9], "r²SCAN+rVV10": [-1.18, 0.0, 5.0, 5.0, 4.9], "optB88-vdW": [-0.96, 0.0, 5.0, 5.0, 4.9], "RPBE": [0.2, 0.2, -2.3, -1.7, -1.2]}, {"step": "(CH3)2NNH2* → N(CH3)2* + NH2*", "times": "5/6", "rev-vdW-DF2": [-0.48, 0.88, 5.5, 6.9, 8.0], "r²SCAN+rVV10": [-0.72, 0.86, 5.7, 7.1, 8.1], "optB88-vdW": [-0.5, 0.81, 6.2, 7.5, 8.5], "RPBE": [-0.37, 0.84, 5.9, 7.3, 8.3], "bonds_at_the_saddle": "N–N 2.17 Å", "log10_prefactor": 14.7}, {"step": "N(CH3)2* → CH3NCH2* + H*", "times": "5/6", "rev-vdW-DF2": [0.18, 1.01, 4.4, 6.0, 7.2], "r²SCAN+rVV10": [0.2, 1.03, 4.1, 5.8, 7.0], "optB88-vdW": [0.19, 1.05, 4.0, 5.6, 6.9], "RPBE": [0.04, 1.0, 4.4, 6.0, 7.2], "bonds_at_the_saddle": "C–H 1.56 Å", "log10_prefactor": 14.8}, {"step": "CH3NCH2* → CH3NCH2(g)", "times": "5/6", "rev-vdW-DF2": [0.78, 0.78, 8.9, 10.1, 11.0], "r²SCAN+rVV10": [0.98, 0.98, 6.8, 8.4, 9.5], "optB88-vdW": [0.83, 0.83, 8.4, 9.7, 10.6], "RPBE": [0.04, 0.04, 13.0, 13.1, 13.1], "log10_prefactor": 17.0}, {"step": "2 NH2* → NH3* + NH*", "times": "1/3", "rev-vdW-DF2": [-0.13, 0.62, 7.8, 8.7, 9.4], "r²SCAN+rVV10": [-0.07, 0.71, 6.9, 8.0, 8.7], "optB88-vdW": [-0.12, 0.64, 7.6, 8.5, 9.2], "RPBE": [-0.19, 0.61, 7.9, 8.8, 9.5], "bonds_at_the_saddle": "N–H 1.21 Å, N–H 1.40 Å", "log10_prefactor": 14.2}, {"step": "NH2* + NH* → NH3* + N*", "times": "1/6", "rev-vdW-DF2": [0.7, 1.13, 2.4, 4.3, 5.6], "r²SCAN+rVV10": [0.82, 1.29, 0.7, 2.9, 4.4], "optB88-vdW": [0.7, 1.14, 2.2, 4.2, 5.5], "RPBE": [0.56, 1.05, 3.2, 4.9, 6.2], "bonds_at_the_saddle": "N–H 1.20 Å, N–H 1.45 Å", "log10_prefactor": 14.2}, {"step": "NH3* → NH3(g)", "times": "1/2", "rev-vdW-DF2": [0.68, 0.68, 8.7, 9.7, 10.4], "r²SCAN+rVV10": [0.82, 0.82, 7.1, 8.4, 9.3], "optB88-vdW": [0.68, 0.68, 8.6, 9.6, 10.3], "RPBE": [0.22, 0.22, 13.0, 13.1, 13.1], "log10_prefactor": 15.6}, {"step": "NH* + N* → NHN*", "times": "1/6", "rev-vdW-DF2": [0.05, 1.27, -0.1, 2.2, 3.9], "r²SCAN+rVV10": [0.38, 1.43, -1.8, 0.9, 2.7], "optB88-vdW": [0.03, 1.27, -0.1, 2.3, 3.9], "RPBE": [-0.3, 1.25, 0.1, 2.4, 4.0], "bonds_at_the_saddle": "N–N 1.91 Å", "log10_prefactor": 13.4}, {"step": "NHN* → N2* + H*", "times": "1/6", "rev-vdW-DF2": [-1.45, 0.45, 9.3, 10.1, 10.6], "r²SCAN+rVV10": [-1.49, 0.45, 9.3, 10.1, 10.6], "optB88-vdW": [-1.5, 0.43, 9.4, 10.2, 10.7], "RPBE": [-1.84, 0.35, 10.3, 10.9, 11.4], "bonds_at_the_saddle": "N–H 1.06 Å", "log10_prefactor": 14.0}, {"step": "(Cp)* + H* → CpH*", "rev-vdW-DF2": [0.39, 1.02, 2.5, 4.4, 5.7], "r²SCAN+rVV10": [0.57, 1.14, 1.2, 3.3, 4.8], "optB88-vdW": [0.33, 1.05, 2.2, 4.1, 5.5], "RPBE": [0.25, 1.02, 2.5, 4.4, 5.7], "bonds_at_the_saddle": "C–H 1.50 Å", "log10_prefactor": 13.3}, {"step": "CpH* → CpH(g)", "rev-vdW-DF2": [0.61, 0.61, 10.7, 11.7, 12.4], "r²SCAN+rVV10": [0.98, 0.98, 6.8, 8.4, 9.6], "optB88-vdW": [0.6, 0.6, 10.9, 11.8, 12.5], "RPBE": [-0.63, 0.0, 13.0, 13.1, 13.1], "log10_prefactor": 17.1}, {"step": "N2* → N2(g)", "times": "1/6", "rev-vdW-DF2": [0.07, 0.07, 12.5, 12.5, 12.5], "r²SCAN+rVV10": [0.1, 0.1, 12.2, 12.2, 12.2], "optB88-vdW": [0.1, 0.1, 12.2, 12.2, 12.2], "RPBE": [-0.06, 0.0, 13.0, 13.1, 13.1], "log10_prefactor": 13.1}]}]}, "competing_reactions": {"fastest_steps_of_each_reactant_and_ligand": {"Cu(P(CH3)3)(Cp)*": [{"step": "Cu(P(CH3)3)(Cp)* → Cu(P(CH3)3)* + (Cp)*", "values": "as above"}, {"step": "Cu(P(CH3)3)(Cp)* → Cu(Cp)* + P(CH3)3*", "rev-vdW-DF2": [-0.28, 0.41, 7.3, 8.1, 8.7], "r²SCAN+rVV10": [-0.3, 0.43, 7.0, 7.9, 8.4], "optB88-vdW": [-0.25, 0.4, 7.4, 8.2, 8.7], "RPBE": [-0.58, 0.52, 6.2, 7.1, 7.8], "bonds_at_the_saddle": "Cu–P 2.50 Å", "log10_prefactor": 11.7}, {"step": "Cu(P(CH3)3)(Cp)* + H* → Cu(P(CH3)3)* + CpH*", "note": "Its top isn't a converged saddle, but is held where a learned potential's was.", "rev-vdW-DF2": [0.13, 0.69, 6.2, 7.5, 8.4], "r²SCAN+rVV10": [0.29, 0.81, 4.9, 6.4, 7.5], "optB88-vdW": [0.13, 0.73, 5.8, 7.2, 8.1], "RPBE": [-0.1, 0.68, 6.4, 7.6, 8.5], "log10_prefactor": 13.6}, {"step": "Cu(P(CH3)3)(Cp)* → Cu(P(CH3)3)Cp(g)", "rev-vdW-DF2": [1.71, 1.71, -0.7, 2.4, 4.6], "r²SCAN+rVV10": [2.17, 2.17, -5.5, -1.6, 1.2], "optB88-vdW": [1.86, 1.86, -2.2, 1.1, 3.5], "RPBE": [-0.12, 0.0, 13.0, 13.1, 13.1], "log10_prefactor": 17.5}], "(CH3)2NNH2*": [{"step": "(CH3)2NNH2* → (CH3)2NNH2(g)", "rev-vdW-DF2": [0.9, 0.9, 8.6, 10.1, 11.1], "r²SCAN+rVV10": [1.18, 1.18, 5.6, 7.6, 9.0], "optB88-vdW": [0.96, 0.96, 8.0, 9.6, 10.7], "RPBE": [-0.2, 0.0, 13.0, 13.1, 13.1], "log10_prefactor": 18.0}, {"step": "(CH3)2NNH2* → N(CH3)2* + NH2*", "values": "as above"}, {"step": "(CH3)2NNH2* → CH3N(CH2)NH2* + H*", "rev-vdW-DF2": [0.58, 1.16, 2.6, 4.5, 5.8], "r²SCAN+rVV10": [0.41, 1.21, 2.1, 4.0, 5.4], "optB88-vdW": [0.66, 1.23, 1.9, 3.9, 5.3], "RPBE": [0.77, 1.17, 2.5, 4.4, 5.7], "bonds_at_the_saddle": "C–H 1.92 Å", "log10_prefactor": 14.7}], "P(CH3)3*": [{"step": "P(CH3)3* → P(CH3)3(g)", "values": "as above"}, {"step": "P(CH3)3* → P(CH3)2* + CH3*", "rev-vdW-DF2": [0.85, 1.66, -4.4, -1.4, 0.7], "r²SCAN+rVV10": [0.63, 1.66, -4.4, -1.4, 0.8], "optB88-vdW": [0.95, 1.71, -4.9, -1.8, 0.4], "RPBE": [1.01, 1.84, -6.2, -2.9, -0.5], "bonds_at_the_saddle": "C–P 2.58 Å", "log10_prefactor": 13.3}], "(Cp)*": [{"step": "(Cp)* → cyclo[CCHCHCHCH]* + H*", "rev-vdW-DF2": [1.16, 1.86, -5.2, -2.1, 0.2], "r²SCAN+rVV10": [1.08, 1.89, -5.5, -2.3, 0.0], "optB88-vdW": [1.2, 1.93, -5.9, -2.6, -0.3], "RPBE": [1.2, 1.89, -5.5, -2.3, 0.0], "bonds_at_the_saddle": "C–H 1.81 Å", "log10_prefactor": 14.3}, {"step": "(Cp)* → CHCHCHCHCH*", "rev-vdW-DF2": [1.5, 1.93, -7.5, -4.0, -1.6], "r²SCAN+rVV10": [1.31, 1.86, -6.7, -3.4, -1.1], "optB88-vdW": [1.56, 2.01, -8.3, -4.7, -2.2], "RPBE": [1.61, 2.07, -9.0, -5.3, -2.7], "bonds_at_the_saddle": "C–C 2.40 Å", "log10_prefactor": 12.9}]}, "the_precursor_alone": {"about": "One dose and purge of the precursor on the clean face at 400 °C, in rev-vdW-DF2's simulation.", "gases_given_off_less_taken_up_per_nm2": {"Cu(P(CH3)3)Cp(g)": -4.4, "P(CH3)3(g)": 4.4, "CpH(g)": 1.5, "C2H2(g)": 0.018}, "left_on_each_nm2": {"(Cp)*": 1.7, "cyclo[CCHCHCHCH]*": 0.53, "Cu(cyclo[CCHCHCHCH])*": 0.43, "CHCCHCHC*": 0.19, "C2*": 0.088}, "one_of_its_routes": "Cu(P(CH3)3)Cp(g) → Cu(s) + P(CH3)3(g) + (Cp)*", "steps": [{"step": "Cu(P(CH3)3)Cp(g) → Cu(P(CH3)3)(Cp)*", "values": "as above"}, {"step": "Cu(P(CH3)3)(Cp)* → Cu(P(CH3)3)* + (Cp)*", "values": "as above"}, {"step": "Cu(P(CH3)3)* → Cu* + P(CH3)3*", "values": "as above"}, {"step": "P(CH3)3* → P(CH3)3(g)", "values": "as above"}, {"step": "Cu* → Cu(s)", "values": "as above"}]}, "by_thermodynamics": {"about": "Each reactant's most favourable overall reaction by itself or with the film, whatever its rate, among the calculated solids and this network's gases, by rev-vdW-DF2's free energy at 300 °C.", "Cu(P(CH3)3)Cp": {"reaction": "2 Cu(s) + Cu(P(CH3)3)Cp(g) → Cu3P(s) + 9/2 C(s) + 7/2 CH4(g)", "agreement": "The functionals agree on the sign at 300 °C, where they differ by up to 0.92 eV, or 18% of its mean size."}, "(CH3)2NNH2": {"reaction": "(CH3)2NNH2(g) → N2(g) + 2 CH4(g)", "agreement": "The functionals agree on the sign at 300 °C, where they differ by up to 0.59 eV, or 16% of its mean size."}}, "decomposition_in_the_gas": {"method": "Single points in Gaussian bases in our DFT code, on PBE0-D3(BJ) structures, for the single steps that a search with the learned potential OrbMol-v2 found likeliest. Saddles have transition-state theory's rates, and bonds that break without one a ceiling, from rejoining at every collision. The rates are for 10 Pa of the vapour in 100 Pa of N2, and are forward ones alone, so less is lost where the products rejoin. Surfaces, chains and routes of several steps aren't counted, and can be far faster. Against 5 measured rates of silanes' and aluminium alkyls' eliminations at high pressure, the rates were off by a mean factor of 18.1 in ωB97M-V, 19.8 in PBE0-D3(BJ) and 86.0 in r²SCAN-D4. As free-energy barriers, in ωB97M-V, 8 differences between them of over 0.2 eV (0.68 on average) were 29% off, and 100% had the right sign. So ωB97M-V missed our pass mark (tenfold, with differences under 50% off and 85% right in sign). No transition metal's rate was checked, nor the slowing at low pressure. These rates aren't in the simulation.", "Cu(P(CH3)3)Cp": {"fastest_at_400_°C": "Cu(P(CH3)3)Cp → CuCp + P(CH3)3", "doubts": ["Some of these results are doubtful; see the notes after them."], "log10 of a ceiling on the calculated channels' forward rate per second at 200, 300 and 400 °C": {"ωB97M-V": [-5.2, -1.2, 1.6], "PBE0-D3(BJ)": [-7.0, -2.7, 0.3], "r²SCAN-D4": [-10.7, -5.7, -2.3], "ωB97M(2)": [-9.4, -4.7, -1.4], "CCSD(T)": [-8.1, -3.6, -0.4]}, "notes_on_the_results": {"doubts": ["ωB97M-V's energy of Cu(P(CH3)3)Cp → CuCp + P(CH3)3 is 26 kJ/mol below CCSD(T)'s 240 (both electronic), so the main value is unsure."]}}, "(CH3)2NNH2": {"fastest_at_400_°C": "(CH3)2NNH2 → N(CH3)2 + NH2", "log10 of a ceiling on the calculated channels' forward rate per second at 200, 300 and 400 °C": {"ωB97M-V": [-9.6, -4.9, -1.7], "PBE0-D3(BJ)": [-8.5, -4.0, -1.1], "r²SCAN-D4": [-6.3, -2.5, 0.1], "ωB97M(2)": [-10.2, -5.3, -2.0], "CCSD(T)": [-9.4, -4.7, -1.6]}}}}, "simulated_growth": {"about": "Simulated every 25 °C. Growth is the metal's atoms a nm² in the last cycle, and counts from 0.15. It's unlimited, as in chemical vapour deposition, if it's over 30 or if a dose of the precursor by itself still deposits over a quarter as much after 200 to 1,900 s of it, on the shared steps, which lack any traps or routes that this cycle's add. That deposit may then still be changing, by tenfold or more. What one reactant deposits otherwise is named at about that share, and etching is a net loss of the metal. Such rates assume an endless supply of gas. Self-limited growth needn't be saturated, since the cycle may clear the residues that stop a reactant by itself. A window is where growth is self-limited, the metal's share of the deposit is within 9 at.% of the film's, the precursor doesn't go on depositing with its residues, and no foreign solid is named. One is named only if it's favoured at the end of every dose (in unlimited growth, of the precursor's), among the elements and the incomplete set of compounds, nearly all binary, that were calculated. The face also has to hold over one atom a nm² of each of its foreign elements, even if only in whole ligands, so a solid may be favoured within a window too. Of several, the one that gains most for each of its atoms is named, though another may be more stable. All four functionals put every checked deposition from a halide, a carbonyl or RuO4 too far uphill, by about half of its enthalpy's mean size, so a lack of growth, or etching, may be false even where they agree.", "doubt": "As the precursor lands, a ligand already lets go of much of its hold on the metal, so its binding includes that, and its first barriers aren't those of the whole molecule. Whether a search finds such a form is partly chance, and can make similar precursors' binding differ by over 2 eV. The precursor's carbon has no sink in the model's main runs, so any that stays shuts the face, and limits the growth by assumption. A lack of deposition by the precursor alone, or a window's upper end, is therefore no sign that it's stable. In the other limit, if its carbon can also become graphite with no barrier, which may be too easy, the precursor alone first goes on depositing at 400 °C in rev-vdW-DF2. Only bare C atoms and chains become graphite, so any other fragments can jam the face, and delay that by over 100 K. Near or below the simulated amounts of N*, DFT's layers rebuild the face or react, so their saturation is unsure, and a real face may go on reacting. Whether rev-vdW-DF2 has a window rests on which adsorbates are assumed to crowd each other.", "rev-vdW-DF2": {"outcomes": {"50 to 125 °C": "no growth of Cu", "150 to 300 °C": "no growth of Cu, with solid C favoured", "325 to 400 °C": "self-limited growth, with solid C favoured", "425 to 650 °C": "self-limited growth"}, "°C": [100, 150, 200, 250, 300, 350, 400], "Cu in a cycle": [0, 0, 0, 0.0066, 0.04, 2.9, 3.7], "Cu from the precursor alone, with no sink for its carbon": [0, 0, 0, 0, 0.016, 0.029, 0.028], "Cu from the precursor alone, if its residues can form solids, and its carbon graphite, with no barrier": [0, 0, 0, 0, 0.016, 0.028, 0.22], "still_changing_in_the_last_cycle": "300 °C", "earlier_cycles_that_did_grow_where_the_last_doesn't,_if_ten_or_more": {"300 °C": 11}, "C left in broken ligands by its first dose": [0, 0, 0, 0.043, 0.81, 3.0, 6.0], "at_300_°C_where_the_cycles_give_no_growth": {"left_on_each_nm2": {"Cu(cyclo[CCHCHCHCH])*": 1.5, "(Cp)*": 1.3, "N*": 0.99, "CN*": 0.7}, "most_limiting_step": "(CH3)2NNH2* → N(CH3)2* + NH2*, in the dose and purge of (CH3)2NNH2. Its barrier on the bare face is 0.88 eV. Made ten times faster both ways, it raises the growth a few cycles later from 0.038 to 0.36, the most of 15 tried that pile up no residue. Over the last 20 of 200 more cycles the mean growth is 3.1 with that haste, and 0.02 without."}}, "r²SCAN+rVV10": {"outcomes": {"50 to 125 °C": "no growth of Cu", "150 to 225 °C": "no growth of Cu, with solid C favoured", "250 °C": "no growth of Cu", "275 °C": "no growth of Cu, with solid C favoured", "300 °C": "self-limited growth", "325 to 600 °C": "self-limited growth, with solid C favoured", "625 to 650 °C": "self-limited growth"}, "°C": [100, 150, 200, 250, 300, 350, 400], "Cu in a cycle": [0, 0, 0, 0.018, 1.2, 1.5, 2.7], "Cu from the precursor alone, with no sink for its carbon": [0, 0, 0, 0, 0.015, 0.024, 0.027], "Cu from the precursor alone, if its residues can form solids, and its carbon graphite, with no barrier": [0, 0, 0, 0, 0.016, 0.02, 0.65], "C left in broken ligands by its first dose": [0, 0, 0, 0.035, 0.71, 2.8, 5.6], "at_275_°C_where_the_cycles_give_no_growth": {"left_on_each_nm2": {"N*": 4.0, "CN*": 2.2, "(Cp)*": 1.5, "Cu(cyclo[CCHCHCHCH])*": 0.98}, "most_limiting_step": "(CH3)2NNH2* → N(CH3)2* + NH2*, in the dose and purge of (CH3)2NNH2. Its barrier on the bare face is 0.86 eV. Made ten times faster both ways, it raises the growth a few cycles later from 0.035 to 1.7, the most of 14 tried that pile up no residue. Over the last 20 of 200 more cycles the mean growth is 1.5 with that haste, and 0.029 without."}}, "optB88-vdW": {"outcomes": {"50 to 175 °C": "no growth of Cu", "200 °C": "no growth of Cu, with solid C favoured", "225 °C": "no growth of Cu", "250 to 325 °C": "self-limited growth, with solid Cu3N (which is unstable to its elements at 300 °C, and so stands for an impure film) favoured", "350 to 650 °C": "self-limited growth"}, "°C": [100, 150, 200, 250, 300, 350, 400], "Cu in a cycle": [0, 0, 0, 3.3, 3.4, 3.5, 4.2], "Cu from the precursor alone, with no sink for its carbon": [0, 0, 0, 0, 0.0084, 0.028, 0.026], "Cu from the precursor alone, if its residues can form solids, and its carbon graphite, with no barrier": [0, 0, 0, 0, 0.0084, 0.024, 0.15], "C left in broken ligands by its first dose": [0, 0, 0, 0.014, 0.3, 2.2, 5.8], "at_225_°C_where_the_cycles_give_no_growth": {"left_on_each_nm2": {"(Cp)*": 3.2, "Cu(cyclo[CCHCHCHCH])*": 0.11, "NH*": 0.08}, "most_limiting_step": "(CH3)2NNH2* → N(CH3)2* + NH2*, in the dose and purge of (CH3)2NNH2. Its barrier on the bare face is 0.81 eV. Made ten times faster both ways, it raises the growth a few cycles later from 0.0021 to 3.3, the most of 11 tried that pile up no residue. Over the last 20 of 200 more cycles the mean growth is 3.3 with that haste, and 0.0018 without."}}, "RPBE": {"outcomes": {"50 to 475 °C": "no growth of Cu", "500 to 625 °C": "no growth of Cu, with solid C favoured", "650 °C": "no growth of Cu"}, "°C": [100, 150, 200, 250, 300, 350, 400], "Cu in a cycle": [0, 0, 0, 0, 0, 0, 0], "Cu from the precursor alone, with no sink for its carbon": [0, 0, 0, 0, 0, 0, 0], "Cu from the precursor alone, if its residues can form solids, and its carbon graphite, with no barrier": [0, 0, 0, 0, 0, 0, 0], "C left in broken ligands by its first dose": [0, 0, 0, 0, 0, 0, 0], "at_400_°C_where_the_cycles_give_no_growth": {"left_on_each_nm2": {"C2*": 0.051}, "most_limiting_step": "(Cp)* + H* → CpH*, in the dose and purge of (CH3)2NNH2. Its barrier on the bare face is 1.02 eV. Made ten times faster both ways, it raises the growth a few cycles later from 0.0016 to 0.0039, the most of 9 tried that pile up no residue. Over the last 20 of 200 more cycles the mean growth is 0.0028 with that haste, and 0.0014 without."}}, "rev-vdW-DF2, if every adsorbate crowds every other": {"50 to 275 °C": "no growth of Cu", "300 to 325 °C": "no growth of Cu, with solid C favoured", "350 to 650 °C": "self-limited growth"}}, "one_simulated_cycle": {"about": "Cycle 17 of rev-vdW-DF2's simulation at 375 °C, on each nm². Only the largest amounts are given.", "doses": [{"dose": "Cu(P(CH3)3)Cp", "gases_given_off_less_taken_up": {"Cu(P(CH3)3)Cp(g)": -3.2, "P(CH3)3(g)": 3.2, "CpH(g)": 0.93, "N2(g)": 0.15, "HCN(g)": 0.0055}, "left_after_its_purge": {"N*": 2.2, "(Cp)*": 1.5, "CN*": 1.2, "Cu(cyclo[CCHCHCHCH])*": 0.45, "cyclo[CCHCHCHCH]*": 0.29, "CHCCHCHC*": 0.06}}, {"dose": "(CH3)2NNH2", "gases_given_off_less_taken_up": {"(CH3)2NNH2(g)": -2000, "CH3NCH2(g)": 2000, "NH3(g)": 1900, "H2(g)": 96, "N2(g)": 22, "HCN(g)": 14, "NHNH(g)": 5.8}, "left_after_its_purge": {"N*": 2.5, "CN*": 1.2}}]}, "simulated_window_up_to_400_°C": {"rev-vdW-DF2": "none", "r²SCAN+rVV10": "300 °C", "optB88-vdW": "350 to 400 °C", "RPBE": "none", "agreement": "The functionals disagree on whether there is one.", "rev-vdW-DF2, if every adsorbate crowds every other": "350 to 400 °C", "what the precursor's own deposition leaves of each window if its carbon can also become graphite with no barrier": {"r²SCAN+rVV10": "300 °C", "optB88-vdW": "350 to 400 °C"}, "self-limited growth, without the window's other conditions": {"rev-vdW-DF2": "325 to 400 °C", "r²SCAN+rVV10": "300 to 400 °C", "optB88-vdW": "250 to 400 °C", "RPBE": "none"}}}